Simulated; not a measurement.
{"formula": "Cu2Al2Te3Se", "space_group": "C2", "property": "doping limits", "method": {"name": "r²SCAN+rVV10 supercells of the charged native defects, at one k-point, corrected for their size, and set against HSE06's band edges", "program": "VASP 6.6.1, with our DFT code for the band edges and the permittivity, and pydefect 0.10.1 for the correction", "known_error": "Where two crystals' limits differed by 0.75 eV or more, the one with the lower value had reached the higher measured carrier density in 26 of 26 p-type pairs, mostly against three oxides, and 36 of 47 n-type ones, and in wide gaps the limits can be too hopeful by 0.7 eV or more."}, "notes": ["The limits are from vacancies of Cu, Al, Te and Se; interstitial Cu, Al, Te and Se; the antisites Se on Cu, Se on Al, Te on Cu, Te on Al, Cu on Se, Cu on Te, Al on Se, Al on Te, Al on Cu and Cu on Al. Net charges are in brackets, with any spin. With its electrons paired, each is taken at its usual charges, or, if it has none, at growing charges of both signs, up to one that is too great for it, and beyond 4 only as far as its ions' full charges lead. Unpaired electrons are tried where one of those states has a level for them. A listed state needn't be the defect's stable one anywhere in the gap, and at a high charge may include carriers that the host traps beside it. The supercell has 48 atoms, and its images lie 11.0 Å apart. There, at one mean-value k-point, away from Γ, VASP relaxed 114 defect structures with PBEsol, and then, with r²SCAN+rVV10, each defect's best at each charge that it held. A relaxation stops, often at its first step in the second functional, once it is predicted to gain under 4 meV more in the first or 8 meV in the second, and that gain is counted. One that runs out of steps may have up to 50 meV left. The size correction (after Kumagai and Oba) uses a static permittivity of 9.7 to 10.1 by axis.", "A limit is the Fermi level at which the first of these native defects costs nothing, and says nothing of whether a dopant dissolves or is shallow.", "The remaining notes are on the crystal's structure and ground state.", "r²SCAN+rVV10 puts Cu's and Ag's filled d levels too high, so such a compound's gap is typically 0.6 to 1.1 eV too narrow, and can close."], "caution": "Some of these results are doubtful; see the notes after them.", "structure": {"cell": {"a": 13.076, "b": 5.901, "c": 5.909, "beta": 116.39}, "sites": [["Cu", "4c", 0.1195, 0, 0.8569], ["Al", "4c", 0.1204, 0.474, 0.3827], ["Te", "2a", 0, 0.7421, 0], ["Te", "4c", 0.2498, 0.7359, 0.7594], ["Se", "2b", 0, 0.236, 0.5]], "relaxed_in": "r²SCAN+rVV10", "starting_structure": "a calculated one from the Open Quantum Materials Database"}, "values": {"host_band_gap_eV": 2.05, "p_type_limit_above_valence_band_eV": -0.21, "n_type_limit_below_conduction_band_eV": 1.2, "growth_for_these_limits": "the best for each doping"}, "ground_state": {"method": "r²SCAN+rVV10", "program": "our DFT code", "energy_above_hull_meV_per_atom": 13, "magnetic_order": "none"}, "notes_on_the_results": {"notes": ["Aligned by the mean electrostatic potential, HSE06's valence-band top lies 0.53 eV below r²SCAN+rVV10's, and its conduction-band bottom 0.10 eV above r²SCAN+rVV10's, whose gap is 1.42 eV with the supercell's settings. These values leave out spin–orbit coupling, which narrows the ground state's gap by 0.10 eV. The chemical potentials are bounded by the crystal's competing phases, calculated in our DFT code with r²SCAN+rVV10 at 0 K. Any lower form of its own formula is ignored. These energies put the crystal 13 meV per atom above its competing phases of other formulas, which is within the functional's error, so it is taken as level with them, which narrows the chemical potentials' range or fixes them.", "p-type limit: −0.21 eV, counted from the valence-band top into the gap, and so inside the band. Only with the Fermi level there would Al on Cu (2+) cost nothing. By HSE06's edges that is too near the edge to tell whether p-type doping is hindered. This is with chemical potentials, counted from the elements at 0 K, of −0.09 eV for Cu, −1.39 eV for Al, −0.05 eV for Te and −0.73 eV for Se, in equilibrium with solid CuAlSe₂ from the Materials Project, solid CuAlTe₂ from the Materials Project, solid Cu₅Te₄ from our own calculations and solid CuAl₅Se₈ (structure by analogy). The limit depends on how stable solid Cu₅Te₄ and solid CuAl₅Se₈ really are, for which only a predicted structure was used.", "In that growth, with the Fermi level at the valence-band top, the formation energies, in the order in which the donors would pin it, are 0.42 eV for Al on Cu (2+), 0.56 eV for interstitial Cu (+), 2.25 eV for interstitial Al (3+), 2.49 eV for Te on Cu (3+), 2.29 eV for interstitial Al (2+, spin 1/2), 2.32 eV for the Te vacancy (2+), 2.42 eV for Te on Cu (2+, spin 1/2), 1.29 eV for Te on Al (+), 4.06 eV for Se on Cu (3+), 2.71 eV for the Se vacancy (2+), 1.80 eV for Al on Cu (+, spin 1/2), 1.81 eV for Te on Cu (+), 1.92 eV for Se on Al (+), 6.08 eV for Al on Te (3+), 2.14 eV for Se on Cu (+), 4.75 eV for Al on Te (2+, spin 1/2), 2.39 eV for Cu on Se (+), 2.63 eV for Cu on Te (+), 3.20 eV for the Te vacancy (+, spin 1/2), 3.75 eV for Al on Te (+) and 3.88 eV for Al on Se (+). Where a defect costs more at a greater charge, by these energies it never takes that charge with the Fermi level in the gap. Al on Cu (2+) has 1 Se at 2.45 Å and 3 Te at 2.62 Å, where Cu had 1 Se at 2.43 Å and 3 Te at 2.57 Å.", "n-type limit: 1.20 eV, counted from the conduction-band bottom into the gap. With the Fermi level there, the Cu vacancy (−) costs nothing. This is with chemical potentials, counted from the elements at 0 K, of 0.00 eV for Cu, −1.25 eV for Al, −0.17 eV for Te and −0.85 eV for Se, in equilibrium with elemental Cu, solid CuAlSe₂ from the Materials Project, solid CuAlTe₂ from the Materials Project and solid Cu₅Te₄ from our own calculations.", "In that growth, with the Fermi level at the conduction-band bottom, the formation energies, in the order in which the acceptors would pin it, are −1.20 eV for the Cu vacancy (−), −0.92 eV for Cu on Al (−, spin 1/2), −1.83 eV for Cu on Al (2−), −1.69 eV for the Al vacancy (3−), −0.55 eV for the Al vacancy (2−, spin 1/2), 1.18 eV for the Te vacancy (2−), 1.79 eV for the Te vacancy (3−, spin 1/2), 1.32 eV for the Se vacancy (2−), 1.41 eV for interstitial Se (2−), 2.34 eV for Cu on Se (3−), 3.16 eV for Cu on Se (4−, spin 1/2), 3.24 eV for Cu on Te (4−, spin 1/2), 2.56 eV for Cu on Te (3−), 2.23 eV for Cu on Se (2−, spin 1/2), 2.38 eV for Cu on Te (2−, spin 1/2), 3.68 eV for Al on Te (3−), 3.78 eV for Al on Se (3−), 2.55 eV for interstitial Te (2−), 3.26 eV for Al on Te (2−, spin 1/2), 1.70 eV for the Se vacancy (−, spin 1/2), 3.41 eV for Al on Se (2−, spin 1/2), 1.75 eV for the Te vacancy (−, spin 1/2), 1.83 eV for interstitial Se (−, spin 1/2), 1.93 eV for Cu on Te (−), 2.16 eV for Cu on Se (−), 3.08 eV for interstitial Te (−, spin 1/2), 3.39 eV for Al on Te (−) and 3.60 eV for Al on Se (−, spin 1). Where a defect costs more at a greater charge, by these energies it never takes that charge with the Fermi level in the gap. For interstitial Te (3−) there is only a rough estimate from PBEsol, by which it would pin the Fermi level later. Around the Cu vacancy (−), its nearest Se (at first 2.43 Å away) moves about 0.05 Å inwards, and its 3 nearest Te (at first 2.57 Å away) move about 0.15 Å inwards.", "The Se vacancy (+), Se on Cu (2+), Se on Al (3+), Se on Al (2+), Te on Al (3+), Te on Al (2+), Cu on Se (3+), Cu on Se (2+), Cu on Te (3+), Cu on Te (2+), Al on Se (3+), Al on Se (2+), Al on Te (5+) and Al on Te (4+) are left out, since each doesn't hold that charge here, and takes electrons from the valence band or from distant atoms. The Se vacancy (3−) is left out, since it doesn't hold that charge here, and gives electrons to the conduction band or to distant atoms. Whether a defect holds a charge was tested only in PBEsol or r²SCAN, so a state that is left out might be held with the Fermi level between r²SCAN's band edge and HSE06's. The p-type limit lies beyond r²SCAN's own band edge, so such a state could pin the Fermi level sooner. A hole or an electron in a wide orbital that is made of a band's own states is taken to move with that band's edge from r²SCAN to HSE06. The formation energies above include that change, which is 1.05 eV for Se on Cu (3+), 0.53 eV for Te on Cu (2+, spin 1/2), 2.11 eV for Al on Te (3+), 1.05 eV for Al on Te (2+, spin 1/2), 0.53 eV for the Al vacancy (2−, spin 1/2) and 0.10 eV for Cu on Te (2−, spin 1/2)."]}, "run_times": {"this_property": ["Our DFT code, r²SCAN single point, 2 runs (8 atoms): 12 s (48 k-points) and 21 s (200 k-points) on 4 vCPUs (AMD EPYC).", "Our DFT code, r²SCAN single point with band energies, 3 runs (8 atoms): from 11 s (48 k-points, bands at 20 k-points) to 24 s (48 k-points, bands at 106 k-points) on 4 vCPUs (AMD EPYC), summing to 57 s.", "Our DFT code, HSE06 single point with band energies (8 atoms, 75 k-points, bands at 3 k-points): 2.0 min on 16 vCPUs (AMD EPYC).", "Our DFT code, r²SCAN DFPT Γ-point phonons, permittivity and Born charges with their ground state (8 atoms, 128 k-points, further k-points of its own for the field's response): 1.7 min on 16 vCPUs (AMD EPYC).", "pydefect, finite-size charge corrections, 166 runs: 2 to 6 s each on 4 vCPUs, summing to 7.4 min.", "Its runs, timed or not, include those on the perfect crystal, and any on an element, but not those behind its hull of competing phases."]}}